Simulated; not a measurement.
{"formula": "Na2Zn3(SeO3)4", "space_group": "C2/c", "property": "the band gap in LAK, TASK, mTASK or HLE17, semilocal stand-ins for a hybrid", "method": {"name": "a meta-GGA made for gaps, starting from the crystal as relaxed in r²SCAN", "program": "VASP 6.6.1", "settings": {"functional": "TASK"}, "run_in": "TASK", "in_general": "Each meta-GGA is self-consistent on the ground state's structure and magnetic order, without spin–orbit coupling. Against measured gaps, our mean signed errors for s–p semiconductors and for insulators over 4.5 eV were: TASK +0.1 and −0.5 eV, mTASK +0.4 and +0.5, LAK −0.2 and −2.4, HLE17 −0.3 and −1.7, and r²SCAN −0.6 and −2.5. All were low for oxides with empty d shells, and TASK averaged −0.7 in oxides and fluorides. VASP gives the levels, and our own scripts find the band edges. Any check in GPAW calls Libxc through a wrapper of our own for LAK and HLE17, and makes some of its PAW files afresh."}, "structure": {"cell": {"a": 12.209, "b": 6.704, "c": 14.573, "beta": 90.2}, "sites": [["Na", "8f", 0.1266, 0.1345, 0.465], ["Zn", "4e", 0, 0.2315, 0.25], ["Zn", "8f", 0.0075, 0.3122, 0.868], ["Se", "8f", 0.1403, 0.33, 0.0682], ["Se", "8f", 0.1813, 0.1014, 0.7313], ["O", "8f", 0.0301, 0.4009, 0.14], ["O", "8f", 0.0679, 0.2107, 0.9845], ["O", "8f", 0.0982, 0.0879, 0.6368], ["O", "8f", 0.1274, 0.3088, 0.7808], ["O", "8f", 0.1283, 0.0892, 0.2964], ["O", "8f", 0.1752, 0.4515, 0.524]], "relaxed_in": "r²SCAN", "starting_structure": "a measured one from the Crystallography Open Database"}, "values": {"band_gap_in_TASK_in_eV": 4.71, "excess_of_the_least_direct_gap_over_the_band_gap_in_TASK_in_eV": 0.18}, "notes_on_the_results": {"notes": ["Band gap in TASK, by VASP, on the structure that r²SCAN gave: 4.71 eV, indirect, from the zone-boundary point k = (1, 0, 0) to Γ. The least direct gap is 4.90 eV, at a point near k = (0.34, 0, −0.21). Here k is in the reciprocal axes of the conventional cell.", "Band gap in r²SCAN itself, by our DFT code in the ground state: 4.09 eV, indirect, from the zone-boundary point k = (1, 0, 0) to a point near k = (0, 0.22, 0)."]}, "run_times": {"this_calculation": ["VASP, TASK ground state and band-edge search (42 atoms, 16 k-points): 31 min on 16 vCPUs (Intel Xeon)."]}}